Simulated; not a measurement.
{"material": "an amorphous solid of 15.0% As, 10.0% Si, 75.0% Te by atoms", "nominal_atomic_percent": {"As": 15.0, "Si": 10.0, "Te": 75.0}, "how_its_cells_were_made": "A learned potential (a NEP) cooled 6 melts of about 100 atoms (starting temperature 1200 K) at 0.7 K/ps, under 0.3 GPa, and another, PET-MAD, annealed them. VASP, in r²SCAN+rVV10 without spin, then relaxed each glass's atoms and volume at 0 K. The melts were cooled under a load, which was chosen to bring six trial glasses near their measured densities. So fast a quench leaves more disorder than a real glass has, and the composition may really crystallise or unmix.", "cell": "Number 3 of 6. One cell's values scatter about the glass's.", "atoms_in_the_cell": {"As": 14, "Si": 10, "Te": 73}, "structure": {"method": "A learned potential's quench, last relaxed in r²SCAN+rVV10 by our DFT code.", "cubic_cell_side_angstrom": 15.081, "positions_angstrom": {"As": [[11.17, 9.02, 9.29], [11.4, 3.42, 2.88], [13.75, 0.26, 10.13], [12.32, 11.51, 13.92], [10.81, 5.17, 10.54], [11.72, 11.44, 4.18], [1.48, 10.35, 11.35], [0.26, 4.21, 0.77], [0.49, 1.51, 11.28], [2.56, 14.63, 13.54], [12.47, 2.11, 4.65], [14.63, 13.17, 11.03], [6.74, 6.82, 13.99], [8.83, 12.02, 14.54]], "Si": [[9.96, 9.58, 11.31], [12.15, 7.14, 10.38], [13.57, 8.47, 4.04], [1.61, 2.56, 9.39], [12.63, 13.6, 4.55], [2.02, 1.2, 6.38], [12.83, 5.28, 3.24], [5.75, 13.96, 0.69], [4.67, 0.62, 4.02], [8.89, 5.88, 9.3]], "Te": [[11.88, 4.5, 8.22], [14.16, 13.41, 13.61], [6.84, 6.04, 10.8], [3.15, 2.55, 4.56], [7.22, 12.09, 1.56], [6.64, 9.4, 13.42], [8.87, 4.29, 0.41], [12.17, 6.72, 5.17], [4.38, 5.57, 13.68], [7.15, 3.58, 12.21], [10.22, 8.05, 13.28], [2.7, 10.68, 14.47], [4.93, 14.07, 5.9], [14.83, 10.37, 9.34], [6.45, 7.36, 1.47], [6.94, 1.59, 3.51], [3.58, 1.31, 8.37], [5.98, 3.95, 2.38], [10.86, 11.95, 11.73], [10.75, 0.17, 4.3], [12.31, 9.18, 1.97], [8.5, 3.86, 7.76], [3.61, 1.89, 13.32], [14.69, 1.41, 3.18], [0.09, 2.56, 7.34], [7.42, 0.69, 0.07], [2.66, 4.76, 10.11], [7.49, 0.06, 6.87], [8.35, 9.22, 4.32], [10.49, 0.73, 7.84], [7.74, 12.98, 8.57], [9.17, 6.79, 1.77], [2.79, 6.38, 0.67], [9.9, 1.48, 10.47], [6.13, 5.49, 4.7], [14.06, 13.77, 2.49], [4.66, 13.02, 13.65], [8.22, 14.14, 13.08], [4.19, 4.7, 7.69], [9.27, 7.94, 7.88], [12.6, 6.55, 1.02], [0.92, 7.81, 3.58], [2.07, 13.93, 10.97], [5.4, 13.09, 9.95], [9.7, 11.3, 5.85], [1.12, 7.76, 12.01], [11.15, 3.99, 14.02], [0.41, 8.16, 7.86], [0.07, 4.51, 3.79], [1.77, 2.11, 0.84], [13.95, 13.81, 6.71], [13.67, 10.42, 5.61], [5.67, 1.49, 11.27], [12.95, 7.98, 12.62], [5.39, 7.2, 7.72], [4.02, 8.63, 5.69], [0.96, 8.34, 14.78], [11.93, 0.34, 12.01], [3.96, 11.34, 8.33], [10.99, 12.91, 0.66], [1.6, 13.9, 5.69], [3.87, 10.28, 1.91], [3.6, 9.37, 10.16], [11.25, 13.21, 8.05], [12.95, 2.58, 0.82], [0.8, 4.78, 13.14], [13.9, 3.59, 11.72], [5.94, 10.47, 4.9], [8.78, 5.08, 5.26], [3.69, 14.39, 2.06], [14.19, 5.97, 9.23], [1.65, 10.58, 3.47], [7.46, 9.6, 10.78]]}}, "density": {"method": "The volume that VASP's r²SCAN+rVV10 gave after the learned potential's quench.", "known_error": "It was about 4% under the measured density in 32 chalcogenide glasses and films.", "g_per_cm3": 5.15}, "thermal_conductivity": {"method": "Calculated by the harmonic theory of Allen and Feldman, in r²SCAN+rVV10 without spin, by our plane-wave PAW DFT code. That relaxed the cell's atoms again at its volume, to 0.003 eV/Å, and found its force constants by perturbation theory, at 300 eV and Γ. They were interpolated to 4×4×4 wavevectors. The long-ranged forces of the Born charges are left out in this cell, and the levels there are smeared by 0.05 eV. A mode's diffusivity sums its couplings to the others by the heat flux, and we gave that sum's delta function a Gaussian's standard deviation of 0.29 meV, which is four spacings of the lower half of the modes. The modes have Bose–Einstein statistics, and the structure is frozen at every temperature. Anharmonicity, the long free paths of sound waves, any electrons' heat and a film's interfaces are left out.", "known_error": "It usually reads low, and it failed its check on changes. For about 35 chalcogenide glasses and films at room temperature, it gave a median of about 0.75 of the measured value, and 0.6 to 1.15 for eight in ten. Most bulk selenides read about 0.7, as did Ge₂Sb₂Te₅, the best-measured film, while one laboratory's films and two Te-rich glasses mostly read high. It followed the changes among bulk Ge–Ga–Se glasses, but among like tellurides it did worse than assuming none. Other temperatures are unchecked, and many such glasses soften or crystallise below 600 K.", "at_300_k_w_per_m_k": 0.118, "along_x_y_and_z_at_300_k_w_per_m_k": [0.128, 0.12, 0.108], "by_temperature_w_per_m_k": {"100 K": 0.113, "150 K": 0.116, "200 K": 0.117, "250 K": 0.118, "300 K": 0.118, "400 K": 0.119, "500 K": 0.119, "600 K": 0.119}, "notes_on_the_results": {"cautions": ["Its response to a field was very uneven, or off by over 10% by the program's estimate, so it was run again without the field."]}}, "run_times": ["r²SCAN+rVV10 relaxation, perturbation theory with a field and Allen–Feldman sums in our DFT code (97 atoms): 1,231 s on 16 vCPUs (AMD EPYC).", "r²SCAN+rVV10 relaxation, perturbation theory and Allen–Feldman sums in our DFT code (97 atoms): 904 s on 16 vCPUs (AMD EPYC)."]}